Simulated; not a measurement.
{"formula": "Cs2CoF6", "space_group": "Fm-3m", "property": "surface energy and band edges", "of": {"face": "(1 1 0)", "termination": "2 F, with Cs2CoF2 at 1.27 Å beneath it as cut"}, "method": {"name": "r²SCAN+U (U = 2.3 eV on Co) on a slab", "program": "dft", "known_error": "Magnets with a gap are untested, and on ten faces of other crystals ionisation energies were on average 0.8 eV too low in r²SCAN and 0.4 eV off in HSE06, and up to 1.7 and 1.1 too low. No slab in those tests had a U."}, "notes": ["Those differ slightly, which adds to the error of any difference between the runs, and can by itself fail a check.", "The slab was started in the crystal's magnetic order, and no other was tried at the face.", "The band edges are the crystal's own, and leave out the face's states in the gap.", "The moments are sizes, for each element's outermost atoms, however deep those lie. Each is within a sphere whose radius is about 0.4 of its atom's shortest bond, so a change in that bond at the face changes the value by that alone.", "The cut breaks 21.4 Cs–F (3.17 to 3.18 Å) bonds per nm², for the two new faces together.", "In the slab's middle, the orbitals that have a U started from the crystal's own filling. Near its faces they went on from a thinner slab's, which had started from that too. The free atoms were slightly shaken. The outer ions' other fillings weren't searched, and one may lie lower.", "The slab is bare and stoichiometric. A learned potential (PET-OMat) chose its cut and starting positions, from which r²SCAN+U relaxed it, with its middle held. A reconstruction may have been missed.", "The remaining notes are on the crystal's structure and ground state.", "In our tests on five chlorides and bromides, the gap in r²SCAN with a U was up to 1.5 eV too narrow. We have tested no fluoride, whose gap may be several eV too narrow.", "r²SCAN+U can choose the wrong magnetic order, or give one to a crystal that really has none."], "caution": "The crystal's structure or ground state is in some doubt; see the notes after the results.", "values": {"surface_energy_J_per_m2": 0.19, "ionisation_energy_eV": 8.19, "electron_affinity_eV": 5.92, "gap_at_face_eV": 1.94, "filled_surface_states_above_valence_top_eV": 0.32, "tensile_surface_stress_averaged_over_directions_N_per_m": 0.1, "outer_atoms_move_out_from_slab_middle_A": {"F": -0.13}, "moment_within_spheres_of_topmost_atoms_μB": {"Co": 0.91}, "their_moment_within_spheres_in_the_crystal_μB": {"Co": 0.91}}, "structure": {"cell": {"a": 8.906}, "sites": [["Cs", "8c", 0.25, 0.25, 0.25], ["Co", "4a", 0, 0, 0], ["F", "24e", 0.2012, 0, 0]], "relaxed_in": "r²SCAN+U (U = 2.3 eV on Co)", "starting_structure": "a measured one from the Crystallography Open Database", "slab": {"atoms": 54, "thickness_A": 18.9, "surface_cell": {"a": 6.29, "b": 8.91, "gamma": 89.8}}}, "ground_state": {"method": "r²SCAN+U", "program": "dft", "energy_above_hull_meV_per_atom": 0, "magnetic_order": "ferromagnetic", "kind_of_order_is_decided_in_this_method": false}, "notes_on_the_results": {"notes": ["A calculation of the band edges in HSE06 failed.", "The remaining notes are on the crystal's structure and ground state.", "The magnetic order is undecided, since the lowest states are too close to rank with confidence.", "The gap depends on the order: in r²SCAN+U and on the same k-points, another state, with opposed spins and no net moment, has a gap that is 0.06 eV wider."]}, "run_times": {"this_property": ["The learned potential PET-OMat, first guess at the structure, which DFT may not use (9 atoms): 9 s on 4 vCPUs (AMD EPYC).", "The learned potential PET-OMat, screening and relaxations of candidate slabs, 3 runs (at most 96 atoms): from 37 s (1 face) to 2.1 min (9 faces) on 16 vCPUs, summing to 4.6 min.", "r²SCAN+U relaxation in a fixed cell, 9 runs (spin-polarised): from 18 s (9 atoms, 96 k-points, 5 steps) to 3.6 min (72 atoms, 6 k-points, cell with vacuum, 6 steps) on 16 vCPUs (AMD EPYC), summing to 11 min.", "r²SCAN+U single point, 4 runs (spin-polarised): from 18 s (9 atoms, 80 k-points) to 29 s (9 atoms, 96 k-points) on 4 vCPUs (AMD EPYC), summing to 99 s.", "r²SCAN+U single point, 8 runs (spin-polarised, cell with vacuum): from 21 s (18 atoms, 16 k-points) to 1.7 min (72 atoms, 8 k-points) on 16 vCPUs (AMD EPYC), summing to 6.8 min.", "r²SCAN+U single point with band energies, 3 runs (spin-polarised, cell with vacuum): from 60 s (27 atoms, 16 k-points, bands at 20 k-points) to 3.9 min (72 atoms, 8 k-points, bands at 17 k-points) on 16 vCPUs (AMD EPYC), summing to 7.5 min.", "r²SCAN+U single point with band energies (9 atoms, 50 k-points, bands at 1 k-point, spin-polarised): 10 s on 4 vCPUs (AMD EPYC).", "HSE06 single point, 2 runs (spin-polarised): 56 s (9 atoms, 50 k-points) and 6.5 min (18 atoms, 4 k-points, cell with vacuum) on 16 vCPUs (AMD EPYC).", "PBEsol+U single point (9 atoms, 16 k-points, spin-polarised): 4 s on 4 vCPUs (AMD EPYC).", "PBEsol+U search for the lowest filling of the orbitals (9 atoms, 16 k-points, spin-polarised, light settings): 31 s on 4 vCPUs (AMD EPYC).", "PBEsol+U single point, 5 runs (9 atoms, 16 k-points, spin-polarised): 5 to 6 s each on 4 vCPUs (AMD EPYC), summing to 28 s.", "HSE06 single point (9 atoms, 50 k-points, spin-polarised): 35 s on 16 vCPUs (AMD EPYC).", "HSE06 single point, with its SCF unconverged, 5 runs (spin-polarised, cell with vacuum): from 54 s (18 atoms, 4 k-points) to 8.1 min (36 atoms, 4 k-points) on 16 vCPUs (AMD EPYC), summing to 26 min.", "Together these used 17 vCPU-hours.", "These runs were for 3 cuts of its faces together."]}}